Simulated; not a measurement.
{"formula": "LaZn5Al7", "space_group": "Imm2", "property": "plasma frequency and Fermi velocity", "method": {"name": "r²SCAN", "program": "The DFT code and BoltzTraP2 26.3.1", "known_error": "In our tests on 28 metals, its plasma frequencies missed the measured ones by 13% in the median and were mostly too high, most of all in the magnets Fe and FeSn, at 1.7 and 2.6 times the measured."}, "notes": ["BoltzTraP2 interpolated the bands from 2823 irreducible k-points. The sums over the Fermi surface are at 300 K, without spin–orbit coupling. The plasma frequency is Drude's, unscreened. All electrons are taken to have one mean free path λ, which isn't calculated. Correlations that make electrons heavier are left out."], "values": {"plasma_frequency_eV": 5.94, "rms_fermi_velocity_1e5_m_per_s": 7.81, "resistivity_times_mean_free_path_1e-16_ohm_m2": 11.8, "lowest_plasma_frequency_eV": 5.83, "highest_plasma_frequency_eV": 6.11, "resistivity_times_mean_free_path_along_best_axis_1e-16_ohm_m2": 11.3, "resistivity_times_mean_free_path_along_worst_axis_1e-16_ohm_m2": 12.6}, "structure": {"cell": {"a": 5.19, "b": 9.125, "c": 9.245}, "sites": [["La", "2a", 0, 0, 0], ["Zn", "2b", 0, 0.5, 0.275], ["Zn", "8e", 0.2493, 0.253, 0.2473], ["Al", "2a", 0, 0, 0.3532], ["Al", "2a", 0, 0, 0.6402], ["Al", "2b", 0, 0.5, 0.7188], ["Al", "4d", 0, 0.2778, 0.4977], ["Al", "4d", 0, 0.3555, 0.996]], "relaxed_in": "r²SCAN", "starting_structure": "a calculated one from the Alexandria database"}, "ground_state": {"method": "r²SCAN", "program": "dft", "energy_above_hull_meV_per_atom": 64, "magnetic_order": "none"}, "notes_on_the_results": {"notes": ["The plasma frequency is 6.11 eV along c, 5.89 along a and 5.83 along b, with a root mean square of 5.94. On their own k-mesh, these sums have 0.37 states per eV and atom at the Fermi level.", "The resistivity times λ is 11.3 × 10⁻¹⁶ Ω m² along a, 11.5 along c and 12.6 along b, with a harmonic mean of 11.8."]}, "run_times": {"this_property": ["r²SCAN single point with band energies, 10 runs (13 atoms, 256 k-points): from 12 s (bands at 72 k-points) to 64 s (bands at 1,411 k-points) on 16 vCPUs (AMD EPYC), summing to 4.8 min.", "BoltzTraP2, band interpolation and Boltzmann transport, 5 runs (13 atoms, 8 bands): from 8 s (200 irreducible k-points) to 49 s (2,823 irreducible k-points) on 4 vCPUs (AMD EPYC), summing to 92 s.", "Together these used 83 vCPU-minutes."]}}